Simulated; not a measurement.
{"material": "CuPd(110) on OsO₂(110) (rutile structure)", "family": "metal films on metallic oxides", "design": {"metal": "CuPd(110)", "substrate": "OsO2(110)"}, "interface": "CuPd(110) on OsO₂(110) (rutile structure)", "metal_structure": "caesium chloride", "model": "A clean film on a clean face, at 0 K. It is strained to a common cell with at least six of its atoms to a layer, and never to a smaller one or a multiple of that, even where the two lattices match, so it usually meets the face at many different sites. The work of adhesion is the work to part them, or twice the metal's surface energy if that is less. The contact angle follows from it by the Young–Dupré equation.", "method": "r²SCAN+rVV10 with PAW at 450 eV, in the DFT code. The learned potential PET-MAD searched for the face's reconstruction and the film's placing, and DFT relaxed the lowest that it found, with the ceramic's lower half held and the film's outer layers rigid. There is no dipole correction. Each material's crystal and surface energy, and an insulator's band edges, were calculated once beforehand, and aren't among this design's timed runs.", "check_against_measurements": {"summary": "No measurement of wetting was found for these crystals, so the values are unchecked. On insulating oxides and halides, the same method's changes were 0.73 J/m² off, against 0.84 for predicting none.", "properties": {}}, "warnings": ["The film is perfectly ordered, and none of its elements is let gather at a face. Its contact angle is only formal."], "caution": "Some of these results are doubtful; see the notes after them.", "work_of_adhesion_J_per_m2": 1.93, "work_to_part_J_per_m2": 1.93, "work_to_part_before_sides_relax_J_per_m2": 2.34, "work_to_part_by_PET_MAD_J_per_m2": 1.26, "given_back_as_sides_relax_J_per_m2": {"film": 0.09, "ceramic": 0.32}, "contact_angle_degrees": 91, "metal_surface_energy_J_per_m2": 1.95, "ceramic_surface_energy_mean_of_both_faces_J_per_m2": 2.04, "first_layer_above_highest_ceramic_atom_angstrom": 1.62, "first_layer_to_nearest_ceramic_atom": {"Cu–O": {"least_angstrom": 1.88, "mean_angstrom": 2.39, "film_atoms": 5, "film_atoms_near_the_least": 2, "near_means_within_angstrom": 0.35}, "Cu–Os": {"least_angstrom": 2.78, "mean_angstrom": 3.07, "film_atoms": 5, "film_atoms_near_the_least": 2, "near_means_within_angstrom": 0.35}, "Pd–O": {"least_angstrom": 2.06, "mean_angstrom": 2.55, "film_atoms": 5, "film_atoms_near_the_least": 2, "near_means_within_angstrom": 0.35}, "Pd–Os": {"least_angstrom": 2.61, "mean_angstrom": 2.9, "film_atoms": 5, "film_atoms_near_the_least": 3, "near_means_within_angstrom": 0.35}}, "in_the_top_angstrom_of_a_cell_of_the_bare_face": "1 O", "area_angstrom2": 60.3, "film_principal_strains": [0.0104, -0.0409], "angle_as_laid_between_film_shortest_in_plane_bond_and_face_shortest_repeat_degrees": 29.4, "k_mesh": [4, 3, 1], "crystals": ["OsO₂ is indexed in P42/mnm, with a = 4.453 Å, c = 3.190 Å, as DFT relaxed it. It started from the Crystallography Open Database's entry 9007542, which PET-MAD relaxed first.", "CuPd is indexed in Pm-3m, with a = 2.966 Å, as DFT relaxed it. It started from the Crystallography Open Database's entry 9008813, which PET-MAD relaxed first."], "structure_relaxed_by_PET_MAD": {"cell_angstrom": [[-6.298, 3.19, 0.0], [-6.298, -6.381, 0.0], [0.0, 0.0, 27.697]], "elements": ["O", "O", "O", "Os", "Os", "Os", "Os", "Os", "Os", "O", "O", "O", "O", "O", "O", "O", "O", "O", "O", "O", "O", "Os", "Os", "Os", "Os", "Os", "Os", "O", "O", "O", "O", "O", "O", "O", "O", "O", "O", "O", "O", "Os", "Os", "Os", "Os", "Os", "Os", "O", "O", "O", "O", "O", "O", "O", "O", "O", "Pd", "Pd", "Pd", "Pd", "Pd", "Cu", "Cu", "Cu", "Cu", "Cu", "Pd", "Pd", "Pd", "Pd", "Pd", "Cu", "Cu", "Cu", "Cu", "Cu", "Pd", "Pd", "Pd", "Pd", "Pd", "Cu", "Cu", "Cu", "Cu", "Cu", "Pd", "Pd", "Pd", "Pd", "Pd", "Cu", "Cu", "Cu", "Cu", "Cu"], "positions_angstrom": [[-9.45, -3.189, 5.5], [-3.152, 0.001, 5.5], [-3.152, -3.189, 5.5], [-6.301, -3.189, 6.724], [-0.003, 0.001, 6.724], [-6.301, 0.001, 6.724], [-9.45, -1.594, 6.574], [-3.152, 1.596, 6.574], [-3.152, -1.594, 6.574], [-5.106, -4.784, 6.613], [-5.106, 1.596, 6.613], [-5.106, -1.594, 6.613], [-7.496, -1.594, 6.614], [-7.496, -4.784, 6.614], [-7.496, 1.596, 6.614], [-9.449, -3.189, 7.866], [-3.151, 0.001, 7.866], [-3.151, -3.189, 7.866], [-6.298, -3.19, 8.607], [-0.0, 0.0, 8.607], [-6.298, 0.0, 8.607], [-9.447, -3.19, 9.802], [-3.149, 0.0, 9.802], [-3.149, -3.19, 9.802], [-6.298, -1.595, 9.802], [-6.298, -4.786, 9.802], [-6.298, 1.595, 9.802], [-8.239, -1.595, 9.802], [-8.239, -4.786, 9.802], [-1.941, -1.595, 9.802], [-10.654, -1.595, 9.802], [-4.356, 1.595, 9.802], [-4.356, -1.595, 9.802], [-6.309, -3.19, 11.063], [0.006, -0.002, 11.066], [-6.295, 0.0, 11.035], [-9.432, -3.206, 11.735], [-3.13, 0.023, 11.733], [-3.141, -3.198, 11.713], [-6.274, -3.192, 13.052], [0.0, -0.008, 13.059], [-6.289, -0.006, 13.036], [-9.444, -1.593, 12.915], [-3.137, 1.592, 12.982], [-3.146, -1.597, 12.891], [-5.089, -4.792, 12.977], [-5.095, 1.589, 13.034], [-5.084, -1.589, 12.932], [-7.493, -1.588, 12.991], [-7.483, -4.788, 13.027], [-7.497, 1.571, 13.004], [-9.438, -3.137, 14.072], [-3.174, -0.079, 14.098], [-3.18, -3.159, 14.105], [-7.301, 2.302, 15.675], [-11.168, 0.292, 15.672], [-8.529, 4.829, 15.955], [-12.416, 2.914, 15.571], [-16.141, 0.9, 15.978], [-12.341, -1.938, 15.594], [-9.9, 2.625, 15.899], [-13.594, 0.651, 15.667], [-11.149, 5.092, 15.856], [-8.601, 0.006, 15.836], [-5.354, 3.278, 17.954], [-9.12, 1.341, 17.965], [-12.874, -0.578, 17.868], [-10.398, 3.892, 18.012], [-14.136, 1.971, 17.922], [-7.845, 3.534, 17.959], [-11.627, 1.664, 17.834], [-15.395, -0.267, 18.049], [-12.9, 4.214, 17.832], [-10.367, -0.856, 17.944], [-7.28, 2.269, 20.1], [-11.058, 0.355, 20.1], [-8.539, 4.821, 20.1], [-12.318, 2.907, 20.1], [-16.096, 0.993, 20.1], [-12.318, -1.879, 20.1], [-9.799, 2.588, 20.1], [-13.577, 0.674, 20.1], [-11.058, 5.14, 20.1], [-8.539, 0.036, 20.1], [-5.39, 3.226, 22.197], [-9.169, 1.312, 22.197], [-12.948, -0.602, 22.197], [-10.428, 3.864, 22.197], [-14.207, 1.95, 22.197], [-7.909, 3.545, 22.197], [-11.688, 1.631, 22.197], [-15.467, -0.283, 22.197], [-12.948, 4.183, 22.197], [-10.428, -0.921, 22.197]]}, "structure_relaxed_by_DFT": {"cell_angstrom": [[-6.298, 3.19, 0.0], [-6.298, -6.381, 0.0], [0.0, 0.0, 27.697]], "elements": ["O", "O", "O", "Os", "Os", "Os", "Os", "Os", "Os", "O", "O", "O", "O", "O", "O", "O", "O", "O", "O", "O", "O", "Os", "Os", "Os", "Os", "Os", "Os", "O", "O", "O", "O", "O", "O", "O", "O", "O", "O", "O", "O", "Os", "Os", "Os", "Os", "Os", "Os", "O", "O", "O", "O", "O", "O", "O", "O", "O", "Pd", "Pd", "Pd", "Pd", "Pd", "Cu", "Cu", "Cu", "Cu", "Cu", "Pd", "Pd", "Pd", "Pd", "Pd", "Cu", "Cu", "Cu", "Cu", "Cu", "Pd", "Pd", "Pd", "Pd", "Pd", "Cu", "Cu", "Cu", "Cu", "Cu", "Pd", "Pd", "Pd", "Pd", "Pd", "Cu", "Cu", "Cu", "Cu", "Cu"], "positions_angstrom": [[-9.45, -3.189, 5.5], [-3.152, 0.001, 5.5], [-3.152, -3.189, 5.5], [-6.301, -3.189, 6.724], [-0.003, 0.001, 6.724], [-6.301, 0.001, 6.724], [-9.45, -1.594, 6.574], [-3.152, 1.596, 6.574], [-3.152, -1.594, 6.574], [-5.106, -4.784, 6.613], [-5.106, 1.596, 6.613], [-5.106, -1.594, 6.613], [-7.496, -1.594, 6.614], [-7.496, -4.784, 6.614], [-7.496, 1.596, 6.614], [-9.449, -3.189, 7.866], [-3.151, 0.001, 7.866], [-3.151, -3.189, 7.866], [-6.298, -3.19, 8.607], [-0.0, 0.0, 8.607], [-6.298, 0.0, 8.607], [-9.447, -3.19, 9.802], [-3.149, 0.0, 9.802], [-3.149, -3.19, 9.802], [-6.298, -1.595, 9.802], [-6.298, -4.786, 9.802], [-6.298, 1.595, 9.802], [-8.239, -1.595, 9.802], [-8.239, -4.786, 9.802], [-1.941, -1.595, 9.802], [-10.654, -1.595, 9.802], [-4.356, 1.595, 9.802], [-4.356, -1.595, 9.802], [-6.306, -3.187, 11.036], [0.001, 0.0, 11.042], [-6.293, -0.005, 11.015], [-9.439, -3.206, 11.714], [-3.142, 0.031, 11.706], [-3.147, -3.193, 11.689], [-6.287, -3.18, 13.049], [-0.001, 0.001, 13.058], [-6.299, 0.005, 13.009], [-9.452, -1.58, 12.882], [-3.136, 1.594, 12.942], [-3.155, -1.594, 12.867], [-5.09, -4.787, 12.975], [-5.095, 1.595, 13.024], [-5.086, -1.586, 12.92], [-7.508, -1.582, 12.974], [-7.49, -4.776, 13.007], [-7.509, 1.584, 12.988], [-9.441, -3.146, 14.024], [-3.161, -0.055, 14.056], [-3.192, -3.152, 14.067], [-7.296, 2.277, 15.583], [-11.17, 0.291, 15.588], [-8.536, 4.804, 15.83], [-12.408, 2.89, 15.589], [-16.137, 0.89, 15.865], [-12.34, -1.946, 15.538], [-9.893, 2.609, 15.809], [-13.603, 0.624, 15.562], [-11.141, 5.089, 15.727], [-8.587, -0.015, 15.747], [-5.373, 3.249, 17.834], [-9.138, 1.318, 17.848], [-12.895, -0.598, 17.752], [-10.424, 3.876, 17.888], [-14.149, 1.949, 17.803], [-7.87, 3.522, 17.842], [-11.642, 1.629, 17.773], [-15.417, -0.291, 17.924], [-12.926, 4.209, 17.767], [-10.39, -0.888, 17.834], [-7.268, 2.266, 19.97], [-11.047, 0.351, 19.97], [-8.528, 4.818, 19.97], [-12.307, 2.904, 19.97], [-16.085, 0.989, 19.97], [-12.307, -1.882, 19.97], [-9.788, 2.584, 19.97], [-13.566, 0.67, 19.97], [-11.047, 5.137, 19.97], [-8.528, 0.032, 19.97], [-5.379, 3.223, 22.067], [-9.158, 1.308, 22.067], [-12.936, -0.606, 22.067], [-10.417, 3.861, 22.067], [-14.196, 1.946, 22.067], [-7.898, 3.542, 22.067], [-11.677, 1.627, 22.067], [-15.456, -0.287, 22.067], [-12.936, 4.18, 22.067], [-10.417, -0.925, 22.067]]}, "notes_on_the_results": {"known_limit": "There is no Hubbard U, and no spin unless the metal is a magnet, so the oxide's metal ions at the cut face may be poorly described. "}, "run_times": ["search of a film's placings with PET-MAD (94 atoms): 65 s on 16 vCPUs (AMD EPYC).", "r²SCAN+rVV10 relaxation of a slab, 5 runs (40 to 94 atoms): 31 to 169 s each on 16 vCPUs (AMD EPYC, Intel Xeon)."]}